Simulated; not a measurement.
{"formula": "MnFeRhAl", "space_group": "P-4m2", "property": "orbital make-up of the electronic states", "method": {"name": "r²SCAN, with Löwdin's projections of the states", "program": "our DFT code", "known_error": "In our tests on 61 crystals, our DFT code and VASP agreed within 0.05 eV on a centre and 1 point on a share nine times in ten, but another choice of orbitals often changes a share by 10 to 60% of itself, and typically moves a centre by 0.1 eV, or by 0.3 for an early metal's d and 0.7 for a metal's p."}, "notes": ["Our DFT code projects the states on free atoms' orbitals, made orthogonal by Löwdin's method, and our own script averages over energy, so counts and shares are approximate.", "A shell's centre is the mean energy of the middle 80% of its filled states, over all its element's atoms, and its marks are the means around their 10% and 90% points. Its count includes its share of the bonds, so a formally empty shell has one too.", "Energies are from the Fermi level, and states are counted down to −12 eV, or −17 for Al 3p. A shell may have gaps between its marks, so its centre is a mean and needn't be a level. Weight in a distant band can pull a mark far out, and the centre too.", "Densities of states are of both spins, and are converged to about 5%, except beside narrow peaks and in dips. Those at the Fermi level are averaged over about 0.1 eV, so beside a steep edge they take in its tail.", "The rest of the states lies in shells that aren't named, such as most elements' outer s, or in no orbital, as between the atoms. Most metals' empty p shells aren't projected on, so their neighbours' counts and shares take in part of that weight.", "The remaining notes are on the crystal's structure and ground state.", "r²SCAN puts the magnetic metals Cr, Fe and Co too low in energy beside many of their compounds, so one that has been made can seem unstable, most of all where that element is among its competing phases.", "r²SCAN can give a metal moments that are too large, or that the real one lacks, and can choose the wrong order."], "caution": "The crystal's structure or ground state is in some doubt; see the notes after the results.", "values": {"filled_shells": {"Mn 3d": {"electrons_per_atom": 5.5, "centre_eV": -3.09, "lower_mark_eV": -4.9, "upper_mark_eV": -1.1}, "Fe 3d": {"electrons_per_atom": 6.8, "centre_eV": -2.43, "lower_mark_eV": -4.4, "upper_mark_eV": -0.6}, "Rh 4d": {"electrons_per_atom": 8.5, "centre_eV": -3.19, "lower_mark_eV": -5.1, "upper_mark_eV": -1.3}, "Al 3p": {"electrons_per_atom": 2.5, "centre_eV": -3.72, "lower_mark_eV": -6.3, "upper_mark_eV": -0.9}}, "states_at_the_fermi_level_per_eV_per_atom": 0.47, "mean_states_per_eV_per_atom_in_ranges_from_the_fermi_level": {"−1.5 to 0 eV": 0.81, "−0.3 to 0 eV": 0.36, "0 to 0.3 eV": 0.47, "0 to 1.5 eV": 0.68}, "shares_at_the_fermi_level_percent": {"Fe 3d": 53, "Rh 4d": 19, "Mn 3d": 12, "Al 3p": 9, "the rest": 7}, "states_at_the_fermi_level_per_eV_per_atom_of_its_element": {"Mn 3d": 0.23, "Fe 3d": 0.99, "Rh 4d": 0.35, "Al 3p": 0.17}}, "structure": {"cell": {"a": 4.021, "c": 6.525}, "sites": [["Mn", "1a", 0, 0, 0], ["Mn", "1c", 0.5, 0.5, 0.5], ["Fe", "2g", 0, 0.5, 0.2436], ["Rh", "2g", 0, 0.5, 0.7465], ["Al", "1b", 0.5, 0.5, 0], ["Al", "1d", 0, 0, 0.5]], "relaxed_in": "r²SCAN", "starting_structure": "a calculated one from the Open Quantum Materials Database"}, "ground_state": {"method": "r²SCAN", "program": "our DFT code", "energy_above_hull_meV_per_atom": 159, "magnetic_order": "ferrimagnetic", "kind_of_order_is_decided_in_this_method": false}, "notes_on_the_results": {"notes": ["Within 1.5 eV of the Fermi level the density of states, per eV and atom and averaged over about 0.1 eV, is highest (1.25) at −0.85 eV. Within 1.5 eV of the Fermi level it is lowest (0.31) at −0.25 eV.", "The remaining notes are on the crystal's structure and ground state.", "The crystal's structure is within 0.1 Å of space group I-4m2.", "The crystal's relaxation began in space group F-43m with 4 atoms in the primitive cell, and didn't keep that symmetry.", "The magnetic order is undecided, since the lowest states are too close to rank with confidence."]}, "run_times": {"this_property": ["Our DFT code, r²SCAN single point with density of states (16 atoms, 6×6×6 k-mesh, 1,440-point k-mesh for the density of states, spin-polarised): 4.2 min on 16 vCPUs (Intel Xeon)."]}}